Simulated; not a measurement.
{"material": "amorphous BInO₃ on 4H-SiC", "family": "amorphous insulators on GaN and silicon carbide", "design": {"channel": "4H-SiC", "host": "B", "guest": "In", "share": 0.5, "nitrogen": 0}, "what": "one periodic stack of amorphous BInO₃ and 4H-SiC(0001), with two interfaces", "formula": "In23B23C120H24O81Si120", "method": "Quenched from the melt with the learned potential PET-MAD, and partly relaxed in r²SCAN with the channel's inner planes held. The barriers use this stack's line-up, HSE06 edges for the channel, and dielectric-dependent PBE0 edges for the vibrating glass. The channel is two mirrored halves, whose backs are capped with hydrogen and face each other across a gap.", "check_against_measurements": {"summary": "Barriers for holes were compared with 18 photoemission values from three groups, mostly of simple oxides on GaN. A change of insulator within one group's values was 0.63 eV off, against 1.03 eV for predicting no change, but among the metal oxides alone it was hardly better than predicting no change. Barriers for electrons failed the same check (1.6 eV off, no better than no change), and oxynitrides, the interface's own dipole and the other properties are unchecked.", "properties": {"barrier for holes": {"bar": "missed, with an error in a change of 0.63 eV, where 0.5 was allowed and predicting no change gives 1.03", "least_change_taken_as_resolved": "0.65 eV"}}, "failed": {"barrier for electrons": "an error in a change of 1.63 eV, against a bar of 0.50 and 1.60 for predicting no change"}}, "known_limit": "Against 12 measured cases on GaN and SiC, ten of this method's conduction edges were within about 0.8 eV, as often high as low. MgO's was about 3 eV too low, and that of an oxide of Al and Ti 1.5 eV too high. So a change in the barrier for electrons between insulators was no better than predicting none.", "caveats": ["By our own rule, a cell is partly crystallised if its cations' strongest Bragg peak is over half a perfect crystal's. Glassy ones have 0.15 to 0.4 of it, and some lie between.", "The hybrid's gaps of these glasses can miss those of real films by about 2 eV either way. Silica's is 9.9 eV against a measured 8.9 (Afanas'ev and Stesmans, 2000), and MgO's barriers on GaN are 2.3 eV for holes and 0.1 for electrons, against a measured 1.2 and 2.8 (Supardan and colleagues, 2019)."], "quench_ps": 14.1, "partly_crystallised": false, "strongest_bragg_peak_of_the_cations": 0.235, "barriers_ev": {"electrons": -1.343, "holes": 3.093}, "r2scan_gap_at_one_k_point_ev": 1.452, "largest_force_left_ev_angstrom": 0.295, "structure_from_learned_potential": {"lattice_angstrom": [[9.228, 5.328, 0.0], [-9.228, 5.328, 0.0], [0.0, 0.0, 45.482]], "sites_fractional": [["Si", 0.0052, 0.5011, 0.6024], ["Si", 0.1676, 0.834, 0.6029], ["Si", 0.9997, 0.9986, 0.6024], ["Si", 0.1691, 0.3312, 0.6016], ["Si", 0.3352, 0.6648, 0.601], ["Si", 0.339, 0.1701, 0.6022], ["Si", 0.5009, 0.5054, 0.6025], ["Si", 0.671, 0.8392, 0.6016], ["Si", 0.4986, 0.0005, 0.603], ["Si", 0.6737, 0.3377, 0.6049], ["Si", 0.8353, 0.6671, 0.6041], ["Si", 0.8389, 0.1696, 0.6028], ["C", 0.17, 0.6678, 0.5888], ["C", 0.3345, 0.0006, 0.5886], ["C", 0.1691, 0.1657, 0.5883], ["C", 0.3339, 0.499, 0.5877], ["C", 0.5009, 0.8348, 0.5887], ["C", 0.5072, 0.3398, 0.59], ["C", 0.6696, 0.6699, 0.5892], ["C", 0.8361, 0.0031, 0.5881], ["C", 0.6682, 0.1679, 0.5901], ["C", 0.8375, 0.5014, 0.5894], ["C", 0.0006, 0.8322, 0.5889], ["C", 0.0039, 0.3349, 0.5884], ["Si", 0.167, 0.6668, 0.5472], ["Si", 0.3332, 0.9999, 0.5473], ["Si", 0.1669, 0.1662, 0.5472], ["Si", 0.3333, 0.4995, 0.5467], ["Si", 0.5001, 0.8339, 0.5471], ["Si", 0.5018, 0.3349, 0.5479], ["Si", 0.6675, 0.6672, 0.5476], ["Si", 0.8338, 0.0006, 0.5471], ["Si", 0.6667, 0.167, 0.5479], ["Si", 0.8337, 0.5001, 0.5478], ["Si", 0.9999, 0.8329, 0.5476], ["Si", 0.0004, 0.3335, 0.5471], ["C", 0.1667, 0.5, 0.5335], ["C", 0.3333, 0.8333, 0.5335], ["C", 0.1667, 1.0, 0.5335], ["C", 0.3333, 0.3333, 0.5335], ["C", 0.5, 0.6667, 0.5335], ["C", 0.5, 0.1667, 0.5335], ["C", 0.6667, 0.5, 0.5335], ["C", 0.8333, 0.8333, 0.5335], ["C", 0.6667, 1.0, 0.5335], ["C", 0.8333, 0.3333, 0.5335], ["C", 0.0, 0.6667, 0.5335], ["C", 0.0, 0.1667, 0.5335], ["Si", 0.1667, 0.5, 0.4918], ["Si", 0.3333, 0.8333, 0.4918], ["Si", 0.1667, 1.0, 0.4918], ["Si", 0.3333, 0.3333, 0.4918], ["Si", 0.5, 0.6667, 0.4918], ["Si", 0.5, 0.1667, 0.4918], ["Si", 0.6667, 0.5, 0.4918], ["Si", 0.8333, 0.8333, 0.4918], ["Si", 0.6667, 1.0, 0.4918], ["Si", 0.8333, 0.3333, 0.4918], ["Si", 0.0, 0.6667, 0.4918], ["Si", 0.0, 0.1667, 0.4918], ["C", 0.1667, 0.6667, 0.4779], ["C", 0.3333, 0.0, 0.4779], ["C", 0.1667, 0.1667, 0.4779], ["C", 0.3333, 0.5, 0.4779], ["C", 0.5, 0.8333, 0.4779], ["C", 0.5, 0.3333, 0.4779], ["C", 0.6667, 0.6667, 0.4779], ["C", 0.8333, 0.0, 0.4779], ["C", 0.6667, 0.1667, 0.4779], ["C", 0.8333, 0.5, 0.4779], ["C", 0.0, 0.8333, 0.4779], ["C", 0.0, 0.3333, 0.4779], ["Si", 0.1667, 0.6667, 0.4364], ["Si", 0.3333, 0.0, 0.4364], ["Si", 0.1667, 0.1667, 0.4364], ["Si", 0.3333, 0.5, 0.4364], ["Si", 0.5, 0.8333, 0.4364], ["Si", 0.5, 0.3333, 0.4364], ["Si", 0.6667, 0.6667, 0.4364], ["Si", 0.8333, 0.0, 0.4364], ["Si", 0.6667, 0.1667, 0.4364], ["Si", 0.8333, 0.5, 0.4364], ["Si", 0.0, 0.8333, 0.4364], ["Si", 0.0, 0.3333, 0.4364], ["C", 1.0, 0.5, 0.4227], ["C", 0.1667, 0.8333, 0.4227], ["C", 0.0, 0.0, 0.4227], ["C", 0.1667, 0.3333, 0.4227], ["C", 0.3333, 0.6667, 0.4227], ["C", 0.3333, 0.1667, 0.4227], ["C", 0.5, 0.5, 0.4227], ["C", 0.6667, 0.8333, 0.4227], ["C", 0.5, 1.0, 0.4227], ["C", 0.6667, 0.3333, 0.4227], ["C", 0.8333, 0.6667, 0.4227], ["C", 0.8333, 0.1667, 0.4227], ["Si", 1.0, 0.5, 0.3811], ["Si", 0.1667, 0.8333, 0.3811], ["Si", 0.0, 0.0, 0.3811], ["Si", 0.1667, 0.3333, 0.3811], ["Si", 0.3333, 0.6667, 0.3811], ["Si", 0.3333, 0.1667, 0.3811], ["Si", 0.5, 0.5, 0.3811], ["Si", 0.6667, 0.8333, 0.3811], ["Si", 0.5, 1.0, 0.3811], ["Si", 0.6667, 0.3333, 0.3811], ["Si", 0.8333, 0.6667, 0.3811], ["Si", 0.8333, 0.1667, 0.3811], ["C", 0.1667, 0.6667, 0.3672], ["C", 0.3333, 0.0, 0.3672], ["C", 0.1667, 0.1667, 0.3672], ["C", 0.3333, 0.5, 0.3672], ["C", 0.5, 0.8333, 0.3672], ["C", 0.5, 0.3333, 0.3672], ["C", 0.6667, 0.6667, 0.3672], ["C", 0.8333, 0.0, 0.3672], ["C", 0.6667, 0.1667, 0.3672], ["C", 0.8333, 0.5, 0.3672], ["C", 0.0, 0.8333, 0.3672], ["C", 0.0, 0.3333, 0.3672], ["H", 0.1667, 0.6667, 0.3437], ["H", 0.3333, 0.0, 0.3437], ["H", 0.1667, 0.1667, 0.3437], ["H", 0.3333, 0.5, 0.3437], ["H", 0.5, 0.8333, 0.3437], ["H", 0.5, 0.3333, 0.3437], ["H", 0.6667, 0.6667, 0.3437], ["H", 0.8333, 0.0, 0.3437], ["H", 0.6667, 0.1667, 0.3437], ["H", 0.8333, 0.5, 0.3437], ["H", 0.0, 0.8333, 0.3437], ["H", 0.0, 0.3333, 0.3437], ["Si", 0.9947, 0.5005, 0.9983], ["Si", 0.1643, 0.8327, 0.9995], ["Si", 0.9997, 0.002, 1.0], ["Si", 0.1695, 0.3361, 0.0012], ["Si", 0.3298, 0.6663, 0.9996], ["Si", 0.3304, 0.1655, 0.999], ["Si", 0.495, 0.5005, 0.0014], ["Si", 0.6614, 0.832, 0.9997], ["Si", 0.4972, 0.9994, 0.9977], ["Si", 0.6623, 0.3371, 0.9996], ["Si", 0.827, 0.6654, 0.9985], ["Si", 0.8296, 0.1691, 0.9989], ["C", 0.1624, 0.6654, 0.0134], ["C", 0.3313, 0.9993, 0.0131], ["C", 0.1653, 0.1673, 0.0142], ["C", 0.3315, 0.5022, 0.015], ["C", 0.4966, 0.8339, 0.0136], ["C", 0.4956, 0.3336, 0.0138], ["C", 0.663, 0.666, 0.0136], ["C", 0.8309, 0.0016, 0.013], ["C", 0.6634, 0.168, 0.0126], ["C", 0.8304, 0.5014, 0.0137], ["C", 0.9967, 0.8327, 0.0129], ["C", 0.9988, 0.3342, 0.0123], ["Si", 0.1657, 0.6664, 0.0548], ["Si", 0.3332, 0.9997, 0.0547], ["Si", 0.1666, 0.1665, 0.0553], ["Si", 0.3332, 0.5007, 0.0558], ["Si", 0.4992, 0.8337, 0.0548], ["Si", 0.4993, 0.3332, 0.0551], ["Si", 0.6662, 0.6664, 0.0551], ["Si", 0.8328, 0.0006, 0.0548], ["Si", 0.6659, 0.1666, 0.0546], ["Si", 0.8331, 0.5006, 0.0549], ["Si", 0.9994, 0.8328, 0.0547], ["Si", 0.9996, 0.3336, 0.0547], ["C", 0.1667, 0.5, 0.0691], ["C", 0.3333, 0.8333, 0.0691], ["C", 0.1667, 1.0, 0.0691], ["C", 0.3333, 0.3333, 0.0691], ["C", 0.5, 0.6667, 0.0691], ["C", 0.5, 0.1667, 0.0691], ["C", 0.6667, 0.5, 0.0691], ["C", 0.8333, 0.8333, 0.0691], ["C", 0.6667, 1.0, 0.0691], ["C", 0.8333, 0.3333, 0.0691], ["C", 0.0, 0.6667, 0.0691], ["C", 0.0, 0.1667, 0.0691], ["Si", 0.1667, 0.5, 0.1107], ["Si", 0.3333, 0.8333, 0.1107], ["Si", 0.1667, 1.0, 0.1107], ["Si", 0.3333, 0.3333, 0.1107], ["Si", 0.5, 0.6667, 0.1107], ["Si", 0.5, 0.1667, 0.1107], ["Si", 0.6667, 0.5, 0.1107], ["Si", 0.8333, 0.8333, 0.1107], ["Si", 0.6667, 1.0, 0.1107], ["Si", 0.8333, 0.3333, 0.1107], ["Si", 0.0, 0.6667, 0.1107], ["Si", 0.0, 0.1667, 0.1107], ["C", 0.1667, 0.6667, 0.1246], ["C", 0.3333, 0.0, 0.1246], ["C", 0.1667, 0.1667, 0.1246], ["C", 0.3333, 0.5, 0.1246], ["C", 0.5, 0.8333, 0.1246], ["C", 0.5, 0.3333, 0.1246], ["C", 0.6667, 0.6667, 0.1246], ["C", 0.8333, 0.0, 0.1246], ["C", 0.6667, 0.1667, 0.1246], ["C", 0.8333, 0.5, 0.1246], ["C", 0.0, 0.8333, 0.1246], ["C", 0.0, 0.3333, 0.1246], ["Si", 0.1667, 0.6667, 0.1661], ["Si", 0.3333, 0.0, 0.1661], ["Si", 0.1667, 0.1667, 0.1661], ["Si", 0.3333, 0.5, 0.1661], ["Si", 0.5, 0.8333, 0.1661], ["Si", 0.5, 0.3333, 0.1661], ["Si", 0.6667, 0.6667, 0.1661], ["Si", 0.8333, 0.0, 0.1661], ["Si", 0.6667, 0.1667, 0.1661], ["Si", 0.8333, 0.5, 0.1661], ["Si", 0.0, 0.8333, 0.1661], ["Si", 0.0, 0.3333, 0.1661], ["C", 1.0, 0.5, 0.1798], ["C", 0.1667, 0.8333, 0.1798], ["C", 0.0, 0.0, 0.1798], ["C", 0.1667, 0.3333, 0.1798], ["C", 0.3333, 0.6667, 0.1798], ["C", 0.3333, 0.1667, 0.1798], ["C", 0.5, 0.5, 0.1798], ["C", 0.6667, 0.8333, 0.1798], ["C", 0.5, 1.0, 0.1798], ["C", 0.6667, 0.3333, 0.1798], ["C", 0.8333, 0.6667, 0.1798], ["C", 0.8333, 0.1667, 0.1798], ["Si", 1.0, 0.5, 0.2214], ["Si", 0.1667, 0.8333, 0.2214], ["Si", 0.0, 0.0, 0.2214], ["Si", 0.1667, 0.3333, 0.2214], ["Si", 0.3333, 0.6667, 0.2214], ["Si", 0.3333, 0.1667, 0.2214], ["Si", 0.5, 0.5, 0.2214], ["Si", 0.6667, 0.8333, 0.2214], ["Si", 0.5, 1.0, 0.2214], ["Si", 0.6667, 0.3333, 0.2214], ["Si", 0.8333, 0.6667, 0.2214], ["Si", 0.8333, 0.1667, 0.2214], ["C", 0.1667, 0.6667, 0.2353], ["C", 0.3333, 0.0, 0.2353], ["C", 0.1667, 0.1667, 0.2353], ["C", 0.3333, 0.5, 0.2353], ["C", 0.5, 0.8333, 0.2353], ["C", 0.5, 0.3333, 0.2353], ["C", 0.6667, 0.6667, 0.2353], ["C", 0.8333, 0.0, 0.2353], ["C", 0.6667, 0.1667, 0.2353], ["C", 0.8333, 0.5, 0.2353], ["C", 0.0, 0.8333, 0.2353], ["C", 0.0, 0.3333, 0.2353], ["H", 0.1667, 0.6667, 0.2588], ["H", 0.3333, 0.0, 0.2588], ["H", 0.1667, 0.1667, 0.2588], ["H", 0.3333, 0.5, 0.2588], ["H", 0.5, 0.8333, 0.2588], ["H", 0.5, 0.3333, 0.2588], ["H", 0.6667, 0.6667, 0.2588], ["H", 0.8333, 0.0, 0.2588], ["H", 0.6667, 0.1667, 0.2588], ["H", 0.8333, 0.5, 0.2588], ["H", 0.0, 0.8333, 0.2588], ["H", 0.0, 0.3333, 0.2588], ["O", 0.172, 0.3243, 0.6378], ["O", 0.8289, 0.6846, 0.7562], ["O", 0.6122, 0.6966, 0.9057], ["O", 0.9217, 0.1037, 0.7425], ["O", 0.1579, 0.5749, 0.8448], ["B", 0.6284, 0.8552, 0.665], ["O", 0.1605, 0.1341, 0.7394], ["O", 0.7014, 0.7246, 0.7171], ["O", 0.8542, 0.3173, 0.6909], ["O", 0.8904, 0.7709, 0.832], ["O", 0.6699, 0.9965, 0.8212], ["B", 0.2517, 0.0492, 0.8152], ["O", 0.1636, 0.826, 0.6385], ["O", 0.7232, 0.1603, 0.8977], ["B", 0.6589, 0.8594, 0.8236], ["O", 0.9871, 0.1105, 0.9137], ["In", 0.761, 0.0337, 0.7772], ["B", 0.091, 0.6134, 0.7191], ["In", 0.9832, 0.673, 0.9381], ["O", 0.5647, 0.3015, 0.9067], ["B", 0.4509, 0.6258, 0.6499], ["O", 0.6618, 0.9668, 0.6824], ["O", 0.967, 0.3443, 0.8425], ["O", 0.1238, 0.827, 0.8486], ["O", 0.9754, 0.4212, 0.7731], ["O", 0.6539, 0.3481, 0.9641], ["O", 0.1216, 0.2345, 0.8732], ["O", 0.0165, 0.5019, 0.6388], ["B", 0.8481, 0.5302, 0.8832], ["In", 0.7763, 0.1574, 0.8515], ["O", 0.4776, 0.0193, 0.7786], ["O", 0.9888, 0.8355, 0.9046], ["In", 0.036, 0.3489, 0.666], ["B", 0.3751, 0.5259, 0.7808], ["O", 0.3806, 0.3658, 0.8392], ["In", 0.3129, 0.8726, 0.6697], ["In", 0.674, 0.1576, 0.6657], ["O", 0.3385, 0.384, 0.9224], ["O", 0.1157, 0.4995, 0.7125], ["B", 0.0069, 0.0369, 0.7444], ["O", 0.5215, 0.7103, 0.6746], ["O", 0.4892, 0.533, 0.6384], ["O", 0.6245, 0.9272, 0.7436], ["In", 0.9533, 0.3046, 0.7317], ["In", 0.1683, 0.1263, 0.6602], ["O", 0.8166, 0.6642, 0.9625], ["O", 0.5215, 0.1665, 0.7017], ["O", 0.7557, 0.226, 0.7597], ["O", 0.1642, 0.8255, 0.963], ["In", 0.2942, 0.7898, 0.8616], ["In", 0.8037, 0.7949, 0.8731], ["B", 0.6021, 0.0241, 0.8961], ["B", 0.6796, 0.3603, 0.8224], ["B", 0.215, 0.218, 0.7153], ["O", 0.0154, 0.6915, 0.8027], ["In", 0.4439, 0.1818, 0.8725], ["O", 0.9154, 0.529, 0.8573], ["O", 0.8769, 0.0306, 0.8671], ["O", 0.692, 0.342, 0.6414], ["B", 0.5336, 0.7647, 0.9035], ["O", 0.6267, 0.4595, 0.8238], ["O", 0.3501, 0.6574, 0.6377], ["B", 0.1363, 0.8973, 0.8994], ["O", 0.3252, 0.6561, 0.9641], ["O", 0.191, 0.8012, 0.9041], ["O", 0.3917, 0.7185, 0.8989], ["B", 0.0399, 0.075, 0.7988], ["O", 0.0035, 0.0115, 0.9639], ["O", 0.4934, 0.9995, 0.6395], ["O", 0.2688, 0.0324, 0.6889], ["O", 0.9905, 0.9957, 0.6377], ["B", 0.3349, 0.4184, 0.9509], ["B", 0.0135, 0.4846, 0.8502], ["B", 0.484, 0.4364, 0.8201], ["O", 0.2474, 0.4724, 0.7969], ["O", 0.978, 0.4957, 0.9625], ["In", 0.8161, 0.9885, 0.9414], ["O", 0.4837, 0.9962, 0.8798], ["In", 0.1583, 0.6095, 0.7922], ["O", 0.6499, 0.2617, 0.8432], ["O", 0.9567, 0.8975, 0.7279], ["O", 0.9748, 0.1527, 0.8039], ["In", 0.3408, 0.82, 0.9384], ["O", 0.4715, 0.4955, 0.9644], ["O", 0.3274, 0.1659, 0.9638], ["O", 0.3497, 0.1784, 0.6374], ["O", 0.3604, 0.2657, 0.7078], ["O", 0.8515, 0.1838, 0.6385], ["O", 0.6236, 0.9178, 0.9088], ["In", 0.1827, 0.1478, 0.9329], ["O", 0.6274, 0.7774, 0.8476], ["In", 0.8754, 0.5364, 0.6663], ["O", 0.4857, 0.506, 0.7937], ["In", 0.5753, 0.49, 0.9194], ["O", 0.3373, 0.8095, 0.8101], ["B", 0.0159, 0.7609, 0.8292], ["O", 0.2412, 0.9594, 0.7913], ["O", 0.6588, 0.8279, 0.9643], ["B", 0.3624, 0.9307, 0.7944], ["In", 0.7668, 0.3044, 0.9346], ["O", 0.1574, 0.1034, 0.8162], ["O", 0.0174, 0.6543, 0.7003], ["O", 0.3882, 0.5912, 0.7554], ["O", 0.6891, 0.82, 0.7964], ["B", 0.818, 0.7681, 0.7328], ["B", 0.3868, 0.1566, 0.6992], ["O", 0.2303, 0.0446, 0.8973], ["In", 0.7414, 0.6578, 0.7977], ["O", 0.3619, 0.0857, 0.8332], ["B", 0.8298, 0.3446, 0.778], ["O", 0.2016, 0.3487, 0.9649], ["O", 0.3786, 0.8304, 0.7083], ["In", 0.5128, 0.7336, 0.7226], ["O", 0.7645, 0.3876, 0.7982], ["O", 0.1376, 0.6869, 0.7467], ["O", 0.6724, 0.8532, 0.6371], ["O", 0.8241, 0.1714, 0.962], ["O", 0.8913, 0.4914, 0.9085], ["O", 0.1285, 0.2393, 0.6953], ["B", 0.9974, 0.1268, 0.8834], ["O", 0.8283, 0.6585, 0.6396], ["In", 0.1625, 0.3234, 0.8329], ["In", 0.506, 0.0204, 0.7343], ["In", 0.0578, 0.8176, 0.7618], ["O", 0.9978, 0.9775, 0.776], ["O", 0.4959, 0.9952, 0.9617], ["O", 0.7518, 0.5781, 0.8842]]}, "structure_after_r2scan": {"lattice_angstrom": [[9.228, 5.328, 0.0], [-9.228, 5.328, 0.0], [0.0, 0.0, 45.482]], "sites_fractional": [["Si", 0.0037, 0.4997, 0.6023], ["Si", 0.1645, 0.8316, 0.6027], ["Si", 0.9981, 0.9972, 0.6026], ["Si", 0.1669, 0.329, 0.6025], ["Si", 0.3347, 0.6636, 0.6009], ["Si", 0.3374, 0.1688, 0.6026], ["Si", 0.4991, 0.5026, 0.6021], ["Si", 0.6687, 0.8376, 0.602], ["Si", 0.4958, 0.9984, 0.6027], ["Si", 0.6722, 0.3366, 0.6049], ["Si", 0.8326, 0.6674, 0.6035], ["Si", 0.8358, 0.1672, 0.6026], ["C", 0.1691, 0.6662, 0.589], ["C", 0.332, 0.9993, 0.5887], ["C", 0.1678, 0.1648, 0.5887], ["C", 0.3315, 0.4967, 0.5881], ["C", 0.4996, 0.8335, 0.5888], ["C", 0.5055, 0.3377, 0.5901], ["C", 0.6668, 0.6688, 0.5891], ["C", 0.8339, 0.0009, 0.5884], ["C", 0.666, 0.1665, 0.5902], ["C", 0.8363, 0.501, 0.5897], ["C", 0.9988, 0.8315, 0.5888], ["C", 0.0022, 0.3333, 0.5888], ["Si", 0.167, 0.6665, 0.5472], ["Si", 0.3327, 0.9997, 0.5473], ["Si", 0.1667, 0.1661, 0.5473], ["Si", 0.3325, 0.4989, 0.5468], ["Si", 0.4999, 0.8336, 0.5471], ["Si", 0.5016, 0.3344, 0.5478], ["Si", 0.667, 0.6672, 0.5474], ["Si", 0.8334, 0.0001, 0.5471], ["Si", 0.6662, 0.1667, 0.5478], ["Si", 0.8336, 0.5, 0.5477], ["Si", 0.9997, 0.833, 0.5474], ["Si", 0.0005, 0.3332, 0.5472], ["C", 0.1667, 0.5, 0.5335], ["C", 0.3333, 0.8333, 0.5335], ["C", 0.1667, 1.0, 0.5335], ["C", 0.3333, 0.3333, 0.5335], ["C", 0.5, 0.6667, 0.5335], ["C", 0.5, 0.1667, 0.5335], ["C", 0.6667, 0.5, 0.5335], ["C", 0.8333, 0.8333, 0.5335], ["C", 0.6667, 1.0, 0.5335], ["C", 0.8333, 0.3333, 0.5335], ["C", 0.0, 0.6667, 0.5335], ["C", 0.0, 0.1667, 0.5335], ["Si", 0.1667, 0.5, 0.4918], ["Si", 0.3333, 0.8333, 0.4918], ["Si", 0.1667, 1.0, 0.4918], ["Si", 0.3333, 0.3333, 0.4918], ["Si", 0.5, 0.6667, 0.4918], ["Si", 0.5, 0.1667, 0.4918], ["Si", 0.6667, 0.5, 0.4918], ["Si", 0.8333, 0.8333, 0.4918], ["Si", 0.6667, 1.0, 0.4918], ["Si", 0.8333, 0.3333, 0.4918], ["Si", 0.0, 0.6667, 0.4918], ["Si", 0.0, 0.1667, 0.4918], ["C", 0.1667, 0.6667, 0.4779], ["C", 0.3333, 0.0, 0.4779], ["C", 0.1667, 0.1667, 0.4779], ["C", 0.3333, 0.5, 0.4779], ["C", 0.5, 0.8333, 0.4779], ["C", 0.5, 0.3333, 0.4779], ["C", 0.6667, 0.6667, 0.4779], ["C", 0.8333, 0.0, 0.4779], ["C", 0.6667, 0.1667, 0.4779], ["C", 0.8333, 0.5, 0.4779], ["C", 0.0, 0.8333, 0.4779], ["C", 0.0, 0.3333, 0.4779], ["Si", 0.1667, 0.6667, 0.4364], ["Si", 0.3333, 0.0, 0.4364], ["Si", 0.1667, 0.1667, 0.4364], ["Si", 0.3333, 0.5, 0.4364], ["Si", 0.5, 0.8333, 0.4364], ["Si", 0.5, 0.3333, 0.4364], ["Si", 0.6667, 0.6667, 0.4364], ["Si", 0.8333, 0.0, 0.4364], ["Si", 0.6667, 0.1667, 0.4364], ["Si", 0.8333, 0.5, 0.4364], ["Si", 0.0, 0.8333, 0.4364], ["Si", 0.0, 0.3333, 0.4364], ["C", 1.0, 0.5, 0.4227], ["C", 0.1667, 0.8333, 0.4227], ["C", 0.0, 0.0, 0.4227], ["C", 0.1667, 0.3333, 0.4227], ["C", 0.3333, 0.6667, 0.4227], ["C", 0.3333, 0.1667, 0.4227], ["C", 0.5, 0.5, 0.4227], ["C", 0.6667, 0.8333, 0.4227], ["C", 0.5, 1.0, 0.4227], ["C", 0.6667, 0.3333, 0.4227], ["C", 0.8333, 0.6667, 0.4227], ["C", 0.8333, 0.1667, 0.4227], ["Si", 1.0, 0.5, 0.3811], ["Si", 0.1667, 0.8333, 0.3811], ["Si", 0.0, 0.0, 0.3811], ["Si", 0.1667, 0.3333, 0.3811], ["Si", 0.3333, 0.6667, 0.3811], ["Si", 0.3333, 0.1667, 0.3811], ["Si", 0.5, 0.5, 0.3811], ["Si", 0.6667, 0.8333, 0.3811], ["Si", 0.5, 1.0, 0.3811], ["Si", 0.6667, 0.3333, 0.3811], ["Si", 0.8333, 0.6667, 0.3811], ["Si", 0.8333, 0.1667, 0.3811], ["C", 0.1667, 0.6667, 0.3672], ["C", 0.3333, 0.0, 0.3672], ["C", 0.1667, 0.1667, 0.3672], ["C", 0.3333, 0.5, 0.3672], ["C", 0.5, 0.8333, 0.3672], ["C", 0.5, 0.3333, 0.3672], ["C", 0.6667, 0.6667, 0.3672], ["C", 0.8333, 0.0, 0.3672], ["C", 0.6667, 0.1667, 0.3672], ["C", 0.8333, 0.5, 0.3672], ["C", 0.0, 0.8333, 0.3672], ["C", 0.0, 0.3333, 0.3672], ["H", 0.1667, 0.6667, 0.3437], ["H", 0.3333, 0.0, 0.3437], ["H", 0.1667, 0.1667, 0.3437], ["H", 0.3333, 0.5, 0.3437], ["H", 0.5, 0.8333, 0.3437], ["H", 0.5, 0.3333, 0.3437], ["H", 0.6667, 0.6667, 0.3437], ["H", 0.8333, 0.0, 0.3437], ["H", 0.6667, 0.1667, 0.3437], ["H", 0.8333, 0.5, 0.3437], ["H", 0.0, 0.8333, 0.3437], ["H", 0.0, 0.3333, 0.3437], ["Si", 0.0009, 0.4999, 0.9999], ["Si", 0.1633, 0.8304, 0.9998], ["Si", 0.0018, 0.0012, 0.0006], ["Si", 0.1694, 0.3341, 0.0014], ["Si", 0.3317, 0.6652, 0.0004], ["Si", 0.332, 0.164, 0.0001], ["Si", 0.4946, 0.4986, 0.0012], ["Si", 0.6645, 0.8321, 0.9993], ["Si", 0.5004, 0.0019, 0.9988], ["Si", 0.6644, 0.3398, 0.9993], ["Si", 0.8294, 0.6651, 0.9985], ["Si", 0.8314, 0.1684, 0.9994], ["C", 0.166, 0.6665, 0.0143], ["C", 0.3323, 0.9975, 0.0132], ["C", 0.1671, 0.1665, 0.0144], ["C", 0.332, 0.5007, 0.015], ["C", 0.4997, 0.835, 0.0132], ["C", 0.4976, 0.3335, 0.0139], ["C", 0.6635, 0.665, 0.013], ["C", 0.8325, 0.001, 0.0131], ["C", 0.6655, 0.1704, 0.0124], ["C", 0.833, 0.5011, 0.0135], ["C", 0.9975, 0.832, 0.0132], ["C", 0.0, 0.3318, 0.0131], ["Si", 0.1666, 0.6668, 0.0553], ["Si", 0.3331, 0.999, 0.055], ["Si", 0.1668, 0.1665, 0.0555], ["Si", 0.3331, 0.5003, 0.0559], ["Si", 0.4999, 0.8339, 0.0549], ["Si", 0.4997, 0.3333, 0.0553], ["Si", 0.6662, 0.6661, 0.055], ["Si", 0.8331, 0.0003, 0.0549], ["Si", 0.6663, 0.1674, 0.0548], ["Si", 0.8332, 0.5004, 0.0549], ["Si", 0.9994, 0.8325, 0.055], ["Si", 0.9999, 0.3328, 0.0551], ["C", 0.1667, 0.5, 0.0691], ["C", 0.3333, 0.8333, 0.0691], ["C", 0.1667, 1.0, 0.0691], ["C", 0.3333, 0.3333, 0.0691], ["C", 0.5, 0.6667, 0.0691], ["C", 0.5, 0.1667, 0.0691], ["C", 0.6667, 0.5, 0.0691], ["C", 0.8333, 0.8333, 0.0691], ["C", 0.6667, 1.0, 0.0691], ["C", 0.8333, 0.3333, 0.0691], ["C", 0.0, 0.6667, 0.0691], ["C", 0.0, 0.1667, 0.0691], ["Si", 0.1667, 0.5, 0.1107], ["Si", 0.3333, 0.8333, 0.1107], ["Si", 0.1667, 1.0, 0.1107], ["Si", 0.3333, 0.3333, 0.1107], ["Si", 0.5, 0.6667, 0.1107], ["Si", 0.5, 0.1667, 0.1107], ["Si", 0.6667, 0.5, 0.1107], ["Si", 0.8333, 0.8333, 0.1107], ["Si", 0.6667, 1.0, 0.1107], ["Si", 0.8333, 0.3333, 0.1107], ["Si", 0.0, 0.6667, 0.1107], ["Si", 0.0, 0.1667, 0.1107], ["C", 0.1667, 0.6667, 0.1246], ["C", 0.3333, 0.0, 0.1246], ["C", 0.1667, 0.1667, 0.1246], ["C", 0.3333, 0.5, 0.1246], ["C", 0.5, 0.8333, 0.1246], ["C", 0.5, 0.3333, 0.1246], ["C", 0.6667, 0.6667, 0.1246], ["C", 0.8333, 0.0, 0.1246], ["C", 0.6667, 0.1667, 0.1246], ["C", 0.8333, 0.5, 0.1246], ["C", 0.0, 0.8333, 0.1246], ["C", 0.0, 0.3333, 0.1246], ["Si", 0.1667, 0.6667, 0.1661], ["Si", 0.3333, 0.0, 0.1661], ["Si", 0.1667, 0.1667, 0.1661], ["Si", 0.3333, 0.5, 0.1661], ["Si", 0.5, 0.8333, 0.1661], ["Si", 0.5, 0.3333, 0.1661], ["Si", 0.6667, 0.6667, 0.1661], ["Si", 0.8333, 0.0, 0.1661], ["Si", 0.6667, 0.1667, 0.1661], ["Si", 0.8333, 0.5, 0.1661], ["Si", 0.0, 0.8333, 0.1661], ["Si", 0.0, 0.3333, 0.1661], ["C", 1.0, 0.5, 0.1798], ["C", 0.1667, 0.8333, 0.1798], ["C", 0.0, 0.0, 0.1798], ["C", 0.1667, 0.3333, 0.1798], ["C", 0.3333, 0.6667, 0.1798], ["C", 0.3333, 0.1667, 0.1798], ["C", 0.5, 0.5, 0.1798], ["C", 0.6667, 0.8333, 0.1798], ["C", 0.5, 1.0, 0.1798], ["C", 0.6667, 0.3333, 0.1798], ["C", 0.8333, 0.6667, 0.1798], ["C", 0.8333, 0.1667, 0.1798], ["Si", 1.0, 0.5, 0.2214], ["Si", 0.1667, 0.8333, 0.2214], ["Si", 0.0, 0.0, 0.2214], ["Si", 0.1667, 0.3333, 0.2214], ["Si", 0.3333, 0.6667, 0.2214], ["Si", 0.3333, 0.1667, 0.2214], ["Si", 0.5, 0.5, 0.2214], ["Si", 0.6667, 0.8333, 0.2214], ["Si", 0.5, 1.0, 0.2214], ["Si", 0.6667, 0.3333, 0.2214], ["Si", 0.8333, 0.6667, 0.2214], ["Si", 0.8333, 0.1667, 0.2214], ["C", 0.1667, 0.6667, 0.2353], ["C", 0.3333, 0.0, 0.2353], ["C", 0.1667, 0.1667, 0.2353], ["C", 0.3333, 0.5, 0.2353], ["C", 0.5, 0.8333, 0.2353], ["C", 0.5, 0.3333, 0.2353], ["C", 0.6667, 0.6667, 0.2353], ["C", 0.8333, 0.0, 0.2353], ["C", 0.6667, 0.1667, 0.2353], ["C", 0.8333, 0.5, 0.2353], ["C", 0.0, 0.8333, 0.2353], ["C", 0.0, 0.3333, 0.2353], ["H", 0.1667, 0.6667, 0.2588], ["H", 0.3333, 0.0, 0.2588], ["H", 0.1667, 0.1667, 0.2588], ["H", 0.3333, 0.5, 0.2588], ["H", 0.5, 0.8333, 0.2588], ["H", 0.5, 0.3333, 0.2588], ["H", 0.6667, 0.6667, 0.2588], ["H", 0.8333, 0.0, 0.2588], ["H", 0.6667, 0.1667, 0.2588], ["H", 0.8333, 0.5, 0.2588], ["H", 0.0, 0.8333, 0.2588], ["H", 0.0, 0.3333, 0.2588], ["O", 0.1674, 0.3194, 0.6392], ["O", 0.8137, 0.6306, 0.7599], ["O", 0.5897, 0.638, 0.904], ["O", 0.9068, 0.0574, 0.7469], ["O", 0.1294, 0.5079, 0.8416], ["B", 0.6181, 0.8459, 0.6658], ["O", 0.1365, 0.0706, 0.74], ["O", 0.6742, 0.6456, 0.7201], ["O", 0.8441, 0.2773, 0.6932], ["O", 0.8854, 0.7116, 0.8353], ["O", 0.6712, 0.9471, 0.8237], ["B", 0.2662, 0.0097, 0.8102], ["O", 0.1544, 0.8181, 0.6383], ["O", 0.6863, 0.0558, 0.9033], ["B", 0.6617, 0.8117, 0.8223], ["O", 0.9952, 0.0883, 0.9125], ["In", 0.7219, 0.9815, 0.7765], ["B", 0.0819, 0.5758, 0.7183], ["In", 0.9673, 0.6263, 0.9392], ["O", 0.5289, 0.2348, 0.908], ["B", 0.4501, 0.6191, 0.65], ["O", 0.6389, 0.9559, 0.6827], ["O", 0.9617, 0.2775, 0.856], ["O", 0.125, 0.7781, 0.8491], ["O", 0.978, 0.3719, 0.7722], ["O", 0.6565, 0.3522, 0.9629], ["O", 0.1239, 0.1369, 0.8692], ["O", 0.0127, 0.4994, 0.6391], ["B", 0.8284, 0.4603, 0.888], ["In", 0.7591, 0.095, 0.8575], ["O", 0.4823, 0.9537, 0.7753], ["O", 0.9856, 0.7823, 0.9046], ["In", 0.0241, 0.3413, 0.6656], ["B", 0.3729, 0.4769, 0.7842], ["O", 0.3908, 0.3127, 0.842], ["In", 0.3063, 0.8476, 0.6678], ["In", 0.6661, 0.1525, 0.6648], ["O", 0.3335, 0.3505, 0.9235], ["O", 0.1075, 0.4635, 0.7105], ["B", 0.983, 0.981, 0.747], ["O", 0.5214, 0.6973, 0.6755], ["O", 0.486, 0.5256, 0.6383], ["O", 0.6195, 0.8731, 0.7389], ["In", 0.9478, 0.2559, 0.7305], ["In", 0.1668, 0.1168, 0.6608], ["O", 0.8204, 0.6583, 0.9625], ["O", 0.5126, 0.1352, 0.7033], ["O", 0.7499, 0.185, 0.7613], ["O", 0.1584, 0.82, 0.9632], ["In", 0.2812, 0.7237, 0.8597], ["In", 0.79, 0.7318, 0.8762], ["B", 0.5527, 0.9331, 0.8968], ["B", 0.6869, 0.3014, 0.8263], ["B", 0.1978, 0.1693, 0.7184], ["O", 0.0131, 0.646, 0.8034], ["In", 0.4215, 0.1289, 0.8705], ["O", 0.9084, 0.4722, 0.863], ["O", 0.862, 0.965, 0.8707], ["O", 0.6926, 0.3428, 0.6418], ["B", 0.4855, 0.675, 0.8982], ["O", 0.6286, 0.3925, 0.8202], ["O", 0.3522, 0.6571, 0.6383], ["B", 0.1343, 0.8457, 0.9008], ["O", 0.3328, 0.6559, 0.9648], ["O", 0.1912, 0.7516, 0.9055], ["O", 0.3695, 0.6133, 0.8807], ["B", 0.0483, 0.0398, 0.7989], ["O", 0.0083, 0.0096, 0.9645], ["O", 0.4864, 0.9946, 0.6392], ["O", 0.2643, 0.0085, 0.6877], ["O", 0.9881, 0.9932, 0.638], ["B", 0.328, 0.3966, 0.9512], ["B", 0.9975, 0.4197, 0.8546], ["B", 0.4876, 0.3784, 0.8212], ["O", 0.2477, 0.4228, 0.8004], ["O", 0.0055, 0.4957, 0.9647], ["In", 0.826, 0.9907, 0.9416], ["O", 0.4669, 0.9364, 0.8752], ["In", 0.1505, 0.5555, 0.7921], ["O", 0.6461, 0.2135, 0.8496], ["O", 0.9224, 0.8403, 0.7308], ["O", 0.9909, 0.1204, 0.8071], ["In", 0.3363, 0.8185, 0.9422], ["O", 0.4659, 0.4823, 0.9641], ["O", 0.3351, 0.1617, 0.9647], ["O", 0.3493, 0.1797, 0.638], ["O", 0.3468, 0.2253, 0.7133], ["O", 0.844, 0.1782, 0.6384], ["O", 0.5184, 0.8115, 0.9128], ["In", 0.1868, 0.1177, 0.933], ["O", 0.6391, 0.7135, 0.8431], ["In", 0.8737, 0.5446, 0.6644], ["O", 0.4852, 0.4574, 0.7963], ["In", 0.5692, 0.4397, 0.9241], ["O", 0.3316, 0.753, 0.808], ["B", 0.0138, 0.7098, 0.8305], ["O", 0.2489, 0.9117, 0.7873], ["O", 0.6667, 0.8301, 0.9636], ["B", 0.3631, 0.8729, 0.7914], ["In", 0.6793, 0.2102, 0.9359], ["O", 0.182, 0.0738, 0.8106], ["O", 0.0072, 0.6214, 0.7006], ["O", 0.3813, 0.5451, 0.759], ["O", 0.6818, 0.7792, 0.7937], ["B", 0.7925, 0.705, 0.7362], ["B", 0.3775, 0.1245, 0.7013], ["O", 0.23, 0.993, 0.9007], ["In", 0.7321, 0.6178, 0.8018], ["O", 0.3717, 0.0398, 0.8291], ["B", 0.8362, 0.2926, 0.7806], ["O", 0.1972, 0.3403, 0.9651], ["O", 0.3509, 0.7801, 0.7064], ["In", 0.4943, 0.6707, 0.7231], ["O", 0.7926, 0.3141, 0.8075], ["O", 0.1231, 0.6388, 0.7466], ["O", 0.6651, 0.8485, 0.638], ["O", 0.8201, 0.1644, 0.9625], ["O", 0.8525, 0.4102, 0.9135], ["O", 0.1188, 0.2045, 0.6994], ["B", 0.9956, 0.0639, 0.8828], ["O", 0.8208, 0.6625, 0.6391], ["In", 0.1619, 0.276, 0.8359], ["In", 0.5027, 0.9671, 0.7282], ["In", 0.0449, 0.7685, 0.7625], ["O", 0.9857, 0.9273, 0.7787], ["O", 0.505, 0.0079, 0.9616], ["O", 0.737, 0.5168, 0.8881]]}, "definitions": "The barrier for holes is the channel's valence edge less the insulator's, and that for electrons is the insulator's conduction edge less the channel's. By our own rule, the glass's valence edge passes over one filled level for every 20 anions, which in oxides usually puts it 0.2 to 0.7 eV under the highest, and with nitrogen can put it further. Its conduction edge passes over up to as many empty levels that are spread over fewer than ten atoms.", "run_times": ["r²SCAN and HSE06 on the channel's crystal (8 atoms): 8 s on 16 vCPUs (Intel Xeon).", "melt, quench and vibrations of the glass with PET-MAD, 6 runs (125 atoms): 1,385 to 3,505 s each on 4 vCPUs (AMD EPYC, Intel Xeon).", "r²SCAN relaxation of the glass in the DFT code, 6 runs (125 atoms): 205 to 581 s each on 16 vCPUs (AMD EPYC, Intel Xeon).", "levels of the glass in the DFT code, once with HSE06 and twice with dielectric-dependent PBE0, 6 runs (125 atoms): 385 to 1,865 s each on 16 vCPUs (AMD EPYC, Intel Xeon).", "melt and quench of the insulator on the channel with PET-MAD, 10 runs (295 atoms): 1,582 to 6,451 s each on 16 vCPUs (AMD EPYC).", "r²SCAN relaxation of the stack in the DFT code, 10 runs (391 atoms): 190 to 1,084 s each on 16 vCPUs (AMD EPYC, Intel Xeon)."]}